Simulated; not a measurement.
{"formula": "Ta3I7", "space_group": "Cmce", "property": "one free layer's structure and bands, and the energy to peel it off the crystal", "method": {"name": "r²SCAN+rVV10, with HSE06 for the gap that is marked so", "program": "dft", "known_error": "In our tests its exfoliation energies lay within the wide scatter of measurements for three crystals and 35% under the one measurement for a fourth, the gaps of 11 monolayers were on average a fifth narrower than tunnelling spectra give on a substrate (which itself narrows them), and the ionisation energies of three dichalcogenides were within 0.15 eV of the usual values on a substrate, so that with the narrow gaps their affinities came out 0.4 to 0.6 eV too large, while wide-gap BN's ionisation energy was 1.5 eV too small. Those tests were all without HSE06."}, "notes": ["The layer's other figures leave out spin–orbit coupling.", "The shortest contact between the crystal's layers is I–I.", "The layer was relaxed with about 14 Å of vacuum between its images, keeping its symmetry, and wasn't tested for distortions or unstable vibrations. Its cell is converged to about 0.3% by its stress, with any steps made between relaxations in fixed cells.", "The space group and the ground state are the bulk crystal's, as are the sizes of the errors in the later notes, though their warnings about the method hold for the layer too."], "caution": "Some of these results are doubtful; see the notes after them.", "values": {"exfoliation_energy_meV_per_Å2": 16.6, "exfoliation_energy_meV_per_atom": 79, "layer_band_gap_eV": 1.03, "layer_gap_is_direct": true, "layer_valence_top_at": "Γ", "layer_conduction_bottom_at": "Γ", "layer_band_gap_hse06_eV": 1.37, "layer_band_gap_with_spin_orbit_eV": 1.03, "layer_ionisation_energy_eV": 5.17, "layer_electron_affinity_eV": 4.15, "layer_magnetic_order": "none", "layer_thickness_between_outermost_nuclei_Å": 6.69, "layer_strain_when_freed_percent": -0.4, "layer_spacing_in_the_crystal_Å": 7.29, "shortest_contact_between_layers_Å": 3.89}, "structure": {"free_layer": {"layer_group_in_its_standard_setting": "pman", "cell": {"a": 12.555, "b": 15.047, "gamma": 90.0}, "columns": ["element", "x", "y", "height_Å"], "atoms": [["Ta", 0.072, 0.5, -1.538], ["Ta", 0.428, 0.0, -1.538], ["Ta", 0.6062, 0.1029, -0.783], ["Ta", 0.6062, 0.8971, -0.783], ["Ta", 0.8938, 0.3971, -0.783], ["Ta", 0.8938, 0.6029, -0.783], ["Ta", 0.1062, 0.3971, 0.783], ["Ta", 0.1062, 0.6029, 0.783], ["Ta", 0.3938, 0.1029, 0.783], ["Ta", 0.3938, 0.8971, 0.783], ["Ta", 0.572, 0.0, 1.538], ["Ta", 0.928, 0.5, 1.538], ["I", 0.5153, 0.1247, -3.343], ["I", 0.5153, 0.8753, -3.343], ["I", 0.9847, 0.3753, -3.343], ["I", 0.9847, 0.6247, -3.343], ["I", 0.75, 0.25, -2.047], ["I", 0.75, 0.75, -2.047], ["I", 0.7333, 0.5, -1.971], ["I", 0.7667, 0.0, -1.971], ["I", 0.2412, 0.3774, -1.43], ["I", 0.2412, 0.6226, -1.43], ["I", 0.2588, 0.1226, -1.43], ["I", 0.2588, 0.8774, -1.43], ["I", 0.0, 0.2421, 0.0], ["I", 0.0, 0.7579, 0.0], ["I", 0.5, 0.2579, 0.0], ["I", 0.5, 0.7421, 0.0], ["I", 0.7412, 0.1226, 1.43], ["I", 0.7412, 0.8774, 1.43], ["I", 0.7588, 0.3774, 1.43], ["I", 0.7588, 0.6226, 1.43], ["I", 0.2333, 0.0, 1.971], ["I", 0.2667, 0.5, 1.971], ["I", 0.25, 0.25, 2.047], ["I", 0.25, 0.75, 2.047], ["I", 0.0154, 0.3753, 3.343], ["I", 0.0154, 0.6247, 3.343], ["I", 0.4847, 0.1247, 3.343], ["I", 0.4847, 0.8753, 3.343]], "relaxed_in": "r²SCAN+rVV10"}, "bulk_crystal": {"cell": {"a": 15.112, "b": 14.583, "c": 12.603}, "sites": [["Ta", "8f", 0, 0.1051, 0.0727], ["Ta", "16g", 0.1026, 0.0542, 0.8949], ["I", "8d", 0.2577, 0, 0], ["I", "8e", 0.25, 0.3588, 0.25], ["I", "8f", 0, 0.135, 0.734], ["I", "16g", 0.1229, 0.0967, 0.24], ["I", "16g", 0.1234, 0.2291, 0.9859]], "relaxed_in": "r²SCAN+rVV10", "starting_structure": "a measured one from the Crystallography Open Database"}}, "ground_state": {"method": "r²SCAN+rVV10", "program": "dft", "energy_above_hull_meV_per_atom": 0, "magnetic_order": "none"}, "notes_on_the_results": {"notes": ["Where the edges lie is less sure than the gap, since other valleys may come close.", "In HSE06, by the DFT code, at the same positions and without spin–orbit coupling, the layer's gap is 1.37 eV, direct or nearly so. The crystal's gap in HSE06 is 1.26 eV.", "In the DFT code's r²SCAN+rVV10, the layer's gap is 1.03 eV with spin–orbit coupling and 1.03 eV without.", "The remaining notes are on the crystal's structure and ground state.", "At its size, the gap in r²SCAN+rVV10 is typically 20 to 40% too narrow, by our tests, and can be under half the real one."]}, "run_times": {"this_property": ["r²SCAN+rVV10 single point, 15 runs (40 atoms): from 31 s to 1.9 min (both of those: 30 k-points) on 16 vCPUs (Intel Xeon), summing to 14 min.", "r²SCAN+rVV10 single point (40 atoms, 2 k-points, cell with vacuum): 2.0 min on 4 vCPUs (Intel Xeon).", "r²SCAN+rVV10 relaxation in a fixed cell, 4 runs (40 atoms, 6 k-points, cell with vacuum): from 49 s (5 steps) to 84 s (6 steps) on 16 vCPUs (Intel Xeon), summing to 4.3 min.", "r²SCAN+rVV10 single point with band energies, 4 runs (40 atoms, 4 k-points, cell with vacuum): from 90 s (bands at 12 k-points) to 4.2 min (bands at 32 k-points) on 16 vCPUs (Intel Xeon), summing to 12 min.", "HSE06 single point with band energies, 2 runs (40 atoms): 71 s (4 k-points, bands at 4 k-points) and 93 s (2 k-points, bands at 1 k-point, cell with vacuum) on 32 vCPUs (Intel Xeon).", "HSE06 single point (40 atoms, 4 k-points): 73 s on 32 vCPUs (Intel Xeon).", "r²SCAN+rVV10+SOC single point with band energies (40 atoms, 2 k-points, bands at 11 k-points, cell with vacuum): 6.8 min on 16 vCPUs (Intel Xeon).", "Together these used 12 vCPU-hours."]}}